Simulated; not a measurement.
{"subject": "Diffusion of one Co adatom on Ir(111) under 3% of biaxial tension", "series": ["Adatoms on Ir(111) under 3% of biaxial tension, in which the adatom changes", "Co adatoms on Ir(111), under strain, in which the biaxial strain changes"], "substrate": "The cell has Ir₆₄ and one adatom, in 11.17 × 11.17 Å at 60°, and is 22.1 Å high. It was cut from the fcc crystal (a = 3.834 Å in r²SCAN+rVV10), with close-packed rows along x, and its lowest 32 atoms are held. The clean slab was relaxed in each semilocal method, also from one random shake, which found nothing lower by over 0.02 eV. No other reconstruction was tried, whatever the real face does.", "method": {"r²SCAN+rVV10": "Plane-wave PAW in the DFT code, with a cutoff of 570 eV (the middle of a smooth one), 3 × 3 k-points centred on Γ, Gaussian smearing of 0.15 eV extrapolated to zero, and a dipole correction. Spin is collinear, with a free moment. Each site and saddle is converged to 0.03 eV/Å on DFT's own forces, and each saddle's DFT curvature along its path is negative or nearly zero, unless a doubt says otherwise. Forces had an SCF tolerance of 1e-6 eV an atom, which is looser than the default. Each energy had the default, and the program's search for lower electronic states.", "PBEsol": "Converged in the same way at its own lattice constant (-0.1%), with a cutoff of 420 eV. Its points began at r²SCAN+rVV10's, and it had no search of its own for other sites or paths.", "RPBE": "Converged in the same way at its own lattice constant (+1.4%), with a cutoff of 420 eV. Its points began at r²SCAN+rVV10's, and it had no search of its own for other sites or paths.", "search": "The learned potential PET-OMat-S v1.0.0, corrected to this case's 13 r²SCAN+rVV10 points, proposed the structures. From 6 unlike places it found 2 sites and traced 2 paths between sites, and 4 exchanges with one surface atom, of which DFT followed the lowest if it came within about 0.6 eV of the hops. Every energy here is DFT's, but which sites a saddle joins, and the stability of each point in other directions, rest on that corrected potential. An exchange that DFT didn't follow can still end far below the adatom's lowest site.", "left_out": "The energies have no zero-point or thermal part, and no spin–orbit coupling. The cell is neutral, and the surface has no defects but those named."}, "known_errors": ["No measurement on a strained, capped, alloyed or partly covered metal was compared. Against 87 measured barriers on flat faces, mostly of metals, r²SCAN+rVV10's median error is 26% (0.08 eV), more often too high than too low, which misses our mark of 20%. Between cases that share an adatom or a substrate and differ by over 0.1 eV, it has the right order in 169 of 186 pairs, with a mean error of 47% of the mean difference. The measurements have errors too, and those of different laboratories sometimes differ severalfold. On the 67 that all three have, the median errors are 25% in r²SCAN+rVV10, 26% in PBEsol and 19% in RPBE.", "Against 26 measured adsorption energies of metal atoms, nearly all on metals, r²SCAN+rVV10's median error is 26% (0.53 eV; always guessing the measured median gives 15%), and it binds too strongly in 21. That misses our mark of 10%.", "A harder search from other starts, begun on another potential, was made for 24 random cases of this sort. It changed none of 31 barriers by over 0.03 eV, and 2 more had a value in only one of the searches. Rearranged structures are only met by chance, and it met one over 0.1 eV below the usual search's lowest in 1 of those cases. In one its lowest site was 1.6 eV (20%) higher.", "In 15 random cases on flat metals, two more layers with a finer k-mesh and more vacuum changed barriers by a mean of 0.01 eV (2% of their mean size) and at most 0.03 eV, and adsorption energies by a mean of 0.04 eV (1% or less of their mean size) and at most 0.14 eV. In 1 case the larger cell gave no barrier. In one more the two cells' lowest sites were unlike structures, 2.8 eV apart.", "In 11 random cases on flat metals, a wider cell changed barriers by a mean of 0.01 eV (3% of their mean size) and at most 0.07 eV, and adsorption energies by a mean of 0.04 eV (1% of their mean size) and at most 0.11 eV. In one more the two cells' lowest sites were unlike structures, 1.1 eV apart."], "meanings": "An adsorption energy is from the clean slab and the free atom, and is negative where the atom binds. A barrier for hopping is the highest saddle on the lowest route that was found from the adatom's lowest site to a copy of it, less that site's energy. A structure counts as rearranged, and not as a site, if an atom of the slab has left its place, or if the adatom lies over 2 Å below where it would touch the slab from above (by covalent radii).", "doubts": ["Some of these results are doubtful; see the notes after them."], "energies_eV": {"barrier for hopping, in the easiest direction": {"r²SCAN+rVV10": 0.272, "PBEsol": 0.425, "RPBE": 0.312}, "adsorption energy": {"r²SCAN+rVV10": -4.328, "PBEsol": -4.992, "RPBE": -3.742}}, "agreement_between_methods": ["The barrier for hopping spans 0.153 eV among these 3 methods, or 45% of their mean size.", "The adsorption energy spans 1.250 eV among these 3 methods, or 29% of their mean size.", "They agree on the sign of each energy that more than one of them gives."], "rates_per_second": {"about": "At 25, 100, 250 and 400 °C, for crossing one copy of that saddle from the site that its barrier counts from, by transition-state theory with no tunnelling or recrossing. Every method takes r²SCAN+rVV10's prefactors, which treat the adatom alone, on a held slab, as a quantum harmonic oscillator. The prefactors haven't been checked against measurements, and an error of 0.1 eV in a barrier changes a rate 49-fold at 25 °C and 5.6-fold at 400 °C.", "hopping, in the easiest direction": {"prefactor": "3.0e12, 3.0e12, 3.0e12, 3.0e12 (from vibrations of 3.9, 3.9 and 5.9 THz at the site, and 5.2 and 5.9 THz across the saddle)", "r²SCAN+rVV10": "7.6e7, 6.4e8, 7.2e9, 2.8e10", "PBEsol": "2.0e5, 5.5e6, 2.4e8, 2.0e9", "RPBE": "1.6e7, 1.8e8, 3.0e9, 1.4e10", "fastest_over_slowest": "3.9e2, 1.2e2, 30, 14"}}, "routes_in_r²SCAN+rVV10": {"barrier for hopping, in the easiest direction": "Routes of this height span the whole plane. On the corrected potential one of them has 2 moves, of 1.6 and 1.6 Å, and advances by (1.4, 2.4) Å."}, "sites_and_saddles_in_r²SCAN+rVV10": {"lowest site": {"place": "an hcp hollow (above an atom of the second layer)", "nearest_neighbours_A": "3 Ir at 2.41", "height_over_the_clean_slab's_outermost_atom_A": 1.67, "most_displaced_atom_of_the_slab": "Ir, by 0.16 Å", "adatom's_Bader_charge_e": 0.47, "adatom's_Hirshfeld_moment_muB": 2.3, "cell's_moment_muB": 3.13, "change_in_the_work_function_eV": -0.49, "atoms_around_the_adatom_A": "Co 0.00 0.00 0.00; Ir 1.53 0.88 -1.64; Ir -1.53 0.88 -1.64; Ir 0.00 -1.77 -1.64; Ir 0.00 3.23 -1.67; Ir 2.80 -1.62 -1.67; Ir -2.80 -1.62 -1.67; Ir 0.00 0.00 -3.78"}, "saddle of the hop": {"energy_over_the_lowest_site_eV": 0.272, "place": "a bridge", "nearest_neighbours_A": "2 Ir at 2.35", "height_over_the_clean_slab's_outermost_atom_A": 1.76, "most_displaced_atom_of_the_slab": "Ir, by 0.19 Å", "adatom's_Bader_charge_e": 0.47, "adatom's_Hirshfeld_moment_muB": 2.27, "cell's_moment_muB": 3.07, "change_in_the_work_function_eV": -0.53, "adatom's_rough_share_of_the_motion_along_the_path": 0.96, "atoms_around_the_adatom_A": "Co 0.00 0.00 0.00; Ir -0.70 1.42 -1.74; Ir 0.88 -1.32 -1.74; Ir -1.98 -1.14 -1.72; Ir 2.19 1.26 -1.72; Ir 0.79 0.46 -3.87; Ir -0.60 -3.59 -1.75; Ir -3.41 1.28 -1.75; Ir 0.80 3.71 -1.76; Ir 3.61 -1.16 -1.76"}, "other site 1": {"energy_over_the_lowest_site_eV": 0.122, "place": "an fcc hollow (above no atom of the second layer)", "nearest_neighbours_A": "3 Ir at 2.44", "height_over_the_clean_slab's_outermost_atom_A": 1.8, "most_displaced_atom_of_the_slab": "Ir, by 0.09 Å", "adatom's_Bader_charge_e": 0.47, "adatom's_Hirshfeld_moment_muB": 2.24, "cell's_moment_muB": 3.12, "change_in_the_work_function_eV": -0.57, "atoms_around_the_adatom_A": "Co 0.00 0.00 0.00; Ir -1.46 -0.85 -1.76; Ir 0.00 1.69 -1.76; Ir 1.47 -0.85 -1.76; Ir 0.00 -3.24 -1.79; Ir -2.81 1.62 -1.79; Ir 2.81 1.62 -1.79"}}, "clean_surface": {"work_function_eV": {"r²SCAN+rVV10": 5.58, "PBEsol": 5.58, "RPBE": 5.31}, "top_layer's_d_band_centre_from_the_Fermi_level_eV": {"r²SCAN+rVV10": {"Ir": -2.11}}}, "free_atom": {"moment_muB": {"r²SCAN+rVV10": 3.0, "PBEsol": 3.0, "RPBE": 3.0}}, "notes_on_the_results": {"doubts": ["For the clean slab, the program warned in r²SCAN+rVV10 that it couldn't rule out a lower magnetic state."]}, "run_times": ["r²SCAN+rVV10 relaxation of a bulk metal in the DFT code (1 atoms): 12 s on 8 vCPUs (AMD EPYC).", "r²SCAN+rVV10 relaxation of a clean slab (64 atoms): 1,536 s on 16 vCPUs (AMD EPYC).", "search for sites and paths on the learned potential PET-OMat-S v1.0.0 (65 atoms): 101 s on 8 vCPUs (Intel Xeon).", "r²SCAN+rVV10 single points that steer the search in the DFT code, 2 runs (65 atoms): 518 to 1,092 s each on 16 vCPUs (AMD EPYC, Intel Xeon).", "search for sites and paths on the learned potential PET-OMat-S v1.0.0, corrected to the DFT points so far, 2 runs (65 atoms): 88 to 106 s each on 8 vCPUs (AMD EPYC, Intel Xeon).", "r²SCAN+rVV10 points that settle a minimum, and its search for lower states, in the DFT code, 2 runs (65 atoms): 972 to 1,935 s each on 16 vCPUs (AMD EPYC, Intel Xeon).", "r²SCAN+rVV10 points that settle a saddle, and its search for lower states, in the DFT code (65 atoms): 1,493 s on 16 vCPUs (Intel Xeon).", "r²SCAN+rVV10 single point of a clean slab, with the search for lower states, in the DFT code (64 atoms): 1,918 s on 16 vCPUs (AMD EPYC).", "r²SCAN+rVV10 states of a free atom in the DFT code (1 atoms): 275 s on 8 vCPUs (AMD EPYC).", "r²SCAN+rVV10 single points for the adatom's vibrations in the DFT code, 2 runs (65 atoms): 1,657 to 1,840 s each on 16 vCPUs (Intel Xeon, Intel Xeon 6975P-C).", "PBEsol relaxation of a bulk metal in the DFT code (1 atoms): 8 s on 8 vCPUs (AMD EPYC).", "PBEsol relaxation of a clean slab, 2 runs (64 atoms): 31 to 335 s each on 16 vCPUs (AMD EPYC).", "PBEsol single point of a clean slab, with the search for lower states, in the DFT code (64 atoms): 379 s on 16 vCPUs (AMD EPYC).", "PBEsol states of a free atom in the DFT code (1 atoms): 26 s on 8 vCPUs (AMD EPYC).", "PBEsol points that settle a minimum, and its search for lower states, in the DFT code, 2 runs (65 atoms): 249 to 351 s each on 16 vCPUs (AMD EPYC, Intel Xeon).", "PBEsol points that settle a saddle, and its search for lower states, in the DFT code (65 atoms): 887 s on 16 vCPUs (Intel Xeon).", "RPBE relaxation of a bulk metal in the DFT code (1 atoms): 9 s on 8 vCPUs (AMD EPYC).", "RPBE relaxation of a clean slab, 2 runs (64 atoms): 33 to 1,202 s each on 16 vCPUs (AMD EPYC, Intel Xeon).", "RPBE single point of a clean slab, with the search for lower states, in the DFT code (64 atoms): 307 s on 16 vCPUs (AMD EPYC).", "RPBE states of a free atom in the DFT code (1 atoms): 30 s on 8 vCPUs (AMD EPYC).", "RPBE points that settle a minimum, and its search for lower states, in the DFT code, 2 runs (65 atoms): 492 to 1,061 s each on 16 vCPUs (AMD EPYC, Intel Xeon).", "RPBE points that settle a saddle, and its search for lower states, in the DFT code (65 atoms): 1,129 s on 16 vCPUs (Intel Xeon)."]}